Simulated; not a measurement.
{"formula": "HfFe3B2", "space_group": "P6/mmm", "property": "optical response and colour of a metal", "method": {"name": "r²SCAN", "program": "dft", "known_error": "In our tests on 21 metals, its reflectance near 633 nm missed the measured one by 4 percentage points in the median, but by 19 to 28 in copper, TiN and AuAl₂, and in an earlier test by 38 in VN."}, "notes": ["The spectrum is that of independent particles, without local fields or spin–orbit coupling. The free electrons' damping isn't calculated, but taken as 0.1 eV. The transitions between bands are smeared by 0.1 eV, and their lifetimes, which would smooth peaks and dips, are left out.", "A reflectance is a flat surface's at normal incidence, and the colour is that of its mirror reflection in daylight. They and ε are means over polarisations. The film is free-standing and has that mean ε, and the sunlight is AM1.5G. The sphere is far smaller than the wavelength, and a value for a range is a mean over photon energy. The dip is the lowest clear local minimum from 390 to 750 nm, and its place is only rough.", "These are the figures of the magnetic order that is given, and can change much with that order. The plasma energy and colour can be far off if the moments are false.", "The lowest plasmon is taken as the first energy at which ε₁ rises through zero with an ε₂ under 2, or under 5 if that zero is sharp. The strongest peak of energy loss can lie far higher. Over 8 eV ε₁ often grazes zero, so the plasmon can be many eV wide, and another zero could have counted. Its energy hasn't been tested against measurement.", "The remaining notes are on the crystal's structure and ground state.", "r²SCAN puts the magnetic metals Cr, Fe and Co too low in energy beside many of their compounds, so one that has been made can seem unstable, most of all where that element is among its competing phases.", "r²SCAN can give a metal moments that are too large, or that the real one lacks, and can choose the wrong order."], "caution": "The crystal's structure or ground state is in some doubt; see the notes after the results.", "structure": {"cell": {"a": 4.747, "c": 3.239}, "sites": [["Hf", "1a", 0, 0, 0], ["Fe", "3g", 0.5, 0, 0.5], ["B", "2c", "1/3", "2/3", 0]], "relaxed_in": "r²SCAN", "starting_structure": "a calculated one, made by putting other elements into a structure from the Materials Project or the Crystallography Open Database and relaxing it with the learned potential PET-OMat"}, "values": {"unscreened_plasma_energy_of_free_electrons_eV": 5.06, "least_unscreened_plasma_energy_over_polarisations_eV": 3.85, "polarisation_of_plasmon_and_onset": "along c", "lowest_plasmon_eV": 20.95, "interband_onset_eV": null, "reflectance_percent": {"450 nm": 45, "550 nm": 56, "633 nm": 58, "650 nm": 58}, "permittivity_at_633_nm": {"ε1": -0.48, "ε2": 22}, "dip_in_reflectance": {"wavelength_nm": 420, "reflectance_percent": 45}, "interband_ε2": {"0.5 eV": 40, "0.75 eV": 31, "1 eV": 36, "1.25 eV": 30, "1.5 eV": 22, "2 eV": 21, "3 eV": 14, "5 eV": 8.7}, "plasmonic_quality_−ε1/ε2_at_633_nm": 0.02, "colour_CIELAB": {"L*": 80, "a*": -2, "b*": 9, "C*": 9}, "sunlight_absorbed_by_an_opaque_piece_percent": 40, "daylight_through_a_10_nm_film_percent": 22, "width_of_hyperbolic_range_eV": 0.0, "absorption_of_a_small_sphere_in_water_um2_per_um3": {"400 to 700 nm": 15, "700 to 1350 nm": 4.2}, "mean_interband_ε2_from_800_to_2500_nm": 32}, "ground_state": {"method": "r²SCAN", "program": "dft", "energy_above_hull_meV_per_atom": 218, "magnetic_order": "ferromagnetic", "kind_of_order_is_decided_in_this_method": false}, "notes_on_the_results": {"notes": ["The free electrons' plasma energy is 5.06 eV (3.8 across c and 6.9 along c). The plasmon is given for light polarised along c, where the crystal conducts best. That polarisation's ε₁ first rises through zero at 2.71 eV, but with an ε₂ of 9.3 that is too damped to count as a plasmon. The lowest zero that is sharp, or has little loss, is the plasmon at 20.95 eV.", "Up to 8 eV, the mean ε₂ of the transitions between bands has a local peak of 17 at 3.3 eV. For light polarised along c, the ε₂ of the transitions between bands is already over 1 at 0.3 eV, the lowest energy that is looked at, so no onset is given. A clear window, in which it stays under 1 just above the plasmon, is looked for only where the plasmon lies under 5 eV.", "At 633 nm, by axis, ε is 3.3 + 25i across c and −8.1 + 15i along c. Depending on the polarisation, it reflects 55% across c and 62% along c, a contrast of 7 points.", "The absorption of a small sphere of it in water has no strong, clear peak between 0.5 and 5 eV, but rises to 53 μm² per μm³ by 5 eV. The sphere's plasmon needs ε₁ near −3.5 and a small ε₂.", "From 0.67 eV to 2.34 eV, ε₁ is negative for one polarisation and positive for another, and that is the widest of several such stretches. But to count as hyperbolic it has to be larger in size than ε₂ in both, and no such range is 0.05 eV wide. Within that stretch it comes nearest at 0.92 eV, where ε is 16 + 34i across c and −46 + 39i along c.", "The remaining notes are on the crystal's structure and ground state.", "The magnetic order is undecided, since the lowest states are too close to rank with confidence."]}, "run_times": {"this_property": ["r²SCAN single point with independent-particle optics (6 atoms, 1,815 k-points, 86 bands, k·p interpolation between the k-points, spin-polarised): 1.8 min on 4 vCPUs (AMD EPYC)."]}}